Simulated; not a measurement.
{"material": "amorphous SiO₂/largely crystalline HfO₂ with an oxide layer of 75% Sn and 25% Ce", "family": "dipole layers between amorphous silica and largely crystalline hafnia", "design": {"dopant": "Sn", "codopant": "Ce", "share": 25}, "added_cations_1e14_per_cm2": {"Ce": 1.81, "Sn": 5.44}, "method": "Learned potentials made this structure. NEP89 quenched the two films, and PET-MAD relaxed them, and then, with every mass set to 25 u, melted the middle of the stack at 5000 K, held it at 3200 K for 4.5 ps, cooled it to 1400 K in 9 ps and then to 100 K, and relaxed it. r²SCAN at 500 eV (PAW, Γ point, dipole correction) then relaxed it for up to 12 steps, towards 0.12 eV/Å. Atoms tagged 0 stayed where the potentials put them, and those tagged 2 moved as one body. The undoped stacks' and crystalline oxides' values were calculated beforehand in the DFT code, with the same PAW files. A threshold shift is the vacuum step of a blank, which is the same stack with a layer of HfO₂, less this stack's.", "check_against_measurements": "This method missed its check: for six elements, differences between mean shifts were 0.32 V off, where 0.25 was allowed and predicting no change gives 0.44. That supports a large change's direction, and not its size. The other quantities are unchecked. No measured shift was compared for Ce. No measured shift was compared for Sn.", "limits": "There is no silicon channel, gate metal or fixed charge, and the layer was put at the interface by hand. The potentials have no explicit long-range electrostatics. PET-MAD's energies favour large dipoles more than r²SCAN's do, so it probably exaggerates differences between layers. The slab's free faces can set its gap. The melt's height is fixed by an assumed volume for each oxide, which the added thickness mostly repeats.", "note": "This is one small glass. Its step scatters from glass to glass by 0.6 to 1.2 V, depending on the layer, so only the mean of many is a prediction. A state's shares are as the DFT code divides it among the atoms, and another division would give other shares.", "zero_of_the_shifts": "The blank only adds HfO₂ to HfO₂, which should shift nothing, yet its vacuum step lies 0.26 ± 0.05 V from that of the stack with no layer, for an unknown cause. So the zero of these shifts is unsure by about that much, and those from the blank were mostly more negative than the measured ones. This layer's mean shift is negative from the blank and positive from the stack with no layer, so the calculation doesn't show which way it moves a threshold.", "threshold_shift_of_all_cells_V": {"mean": -0.17, "standard_error": 0.061, "cells": 120, "mean_from_the_stack_with_no_layer": 0.108}, "r2SCAN": {"vacuum_step_hafnia_less_silica_eV": -2.162, "slab_gap_eV": 1.38, "highest_filled_state_shares": {"O": 0.96, "Si": 0.02, "Hf": 0.0, "Sn": 0.02, "Ce": 0.01}, "lowest_empty_state_shares": {"O": 0.04, "Si": 0.0, "Hf": 0.0, "Sn": 0.0, "Ce": 0.96}, "threshold_shift_V": 1.06, "largest_force_left_eV_per_angstrom": 0.097, "dopants": {"Ce": {"effective_coordination_number": 3.7, "oxygen_bond_angstrom": 2.152, "share_of_its_oxygens_on_Si": 0.25, "share_of_its_oxygens_on_Hf": 0.5}, "Sn": {"effective_coordination_number": 5.0, "oxygen_bond_angstrom": 2.026, "share_of_its_oxygens_on_Si": 0.38, "share_of_its_oxygens_on_Hf": 0.55}}, "Si_O_Si_bridges": 41, "oxygens_on_one_Si": 14, "O_O_bonds": 0}, "structure_from_the_learned_potentials": {"cell_angstrom": [10.5, 10.5, 29.0], "elements": "O Si O Si O O Si Si O Si O Si O O O O Si O O O O Si Si O O O Si O O O O O Si O O O O Si O O O O Si O O Si Si Si O O O Si O O Si O O O O O O Si Si O O O O O Si Si Si Si O O O O O Hf O Hf O Hf O O O O Hf O O O Hf O O O Hf Hf O O O O O Hf O O O Hf O O O O O Hf Hf Hf Hf Hf Hf O O Hf O O O O Hf Hf O Hf O O Hf O Hf O O O O Hf Hf Hf O O O O Sn O O Sn O Ce O O Ce O O O O Sn O O O Sn O O Sn Sn O O", "tags": "110001111000001110101000011001101010100010010100000011001001111111111100121211121111221212211211111221221222122112122122212212122222111122121211111111111111111111111111", "positions_angstrom": [[2.591, 10.254, 13.102], [7.189, 2.663, 11.107], [5.775, 4.204, 5.392], [0.482, 7.724, 6.035], [7.397, 4.171, 7.402], [2.746, 3.687, 9.801], [5.762, 0.105, 10.628], [2.005, 9.509, 14.421], [0.421, 8.218, 18.123], [7.151, 4.893, 5.955], [1.87, 5.605, 8.27], [2.647, 4.184, 8.281], [4.549, 8.046, 6.293], [10.038, 4.964, 7.266], [7.078, 2.855, 9.504], [5.723, 5.829, 10.734], [5.717, 7.062, 9.735], [0.224, 9.252, 5.49], [7.189, 7.819, 9.758], [6.677, 8.81, 7.406], [6.059, 1.531, 11.396], [1.114, 0.074, 5.943], [10.056, 5.0, 5.635], [2.691, 8.866, 8.196], [0.391, 0.531, 7.311], [10.417, 8.394, 11.035], [2.945, 3.21, 11.333], [0.072, 7.45, 7.61], [1.223, 1.496, 5.162], [10.182, 5.979, 9.782], [0.593, 0.908, 11.858], [8.544, 4.627, 5.131], [3.466, 9.242, 9.585], [0.797, 4.043, 5.155], [6.625, 3.355, 15.782], [3.434, 2.932, 5.446], [7.022, 10.349, 9.635], [5.918, 7.465, 6.924], [4.088, 4.281, 7.545], [10.306, 6.548, 5.153], [7.359, 5.258, 18.216], [8.363, 1.619, 7.496], [0.286, 5.98, 8.291], [3.094, 1.602, 11.331], [2.669, 10.062, 5.996], [5.499, 4.96, 12.061], [9.507, 0.617, 8.119], [7.537, 9.067, 8.751], [5.611, 6.534, 8.216], [2.092, 7.518, 5.983], [8.942, 9.605, 8.223], [4.738, 3.371, 6.349], [8.703, 2.318, 11.603], [9.802, 1.062, 9.645], [7.131, 2.637, 7.886], [1.788, 3.089, 7.408], [1.414, 6.317, 11.772], [5.706, 2.26, 7.119], [6.842, 6.506, 5.987], [5.412, 5.875, 13.365], [4.515, 10.496, 9.564], [9.588, 0.956, 11.25], [7.518, 7.734, 15.418], [4.392, 7.963, 10.012], [6.848, 3.962, 12.099], [1.798, 0.223, 15.592], [5.53, 9.632, 11.898], [2.304, 9.695, 10.6], [2.11, 0.372, 11.691], [10.466, 6.788, 11.18], [1.808, 2.898, 5.771], [3.081, 8.616, 6.631], [4.442, 2.638, 17.724], [2.003, 8.963, 23.865], [9.058, 5.375, 20.221], [5.504, 8.961, 23.861], [5.443, 5.651, 20.217], [9.126, 9.359, 18.155], [1.976, 7.857, 20.107], [3.754, 2.563, 23.427], [2.101, 2.662, 19.598], [3.645, 6.563, 19.677], [4.232, 1.426, 14.463], [5.135, 5.672, 16.264], [3.757, 4.033, 22.036], [7.256, 4.032, 22.046], [5.728, 4.246, 17.356], [2.013, 6.52, 23.81], [6.126, 8.03, 19.076], [0.253, 4.036, 22.049], [7.253, 2.559, 23.432], [0.528, 0.239, 18.133], [9.004, 2.69, 20.14], [9.003, 6.519, 23.817], [3.943, 1.715, 19.721], [0.261, 6.771, 19.69], [8.079, 8.656, 14.204], [10.266, 4.614, 14.226], [1.95, 5.392, 20.183], [2.007, 3.712, 23.857], [7.258, 1.307, 21.846], [5.362, 9.612, 18.213], [3.762, 6.561, 21.851], [0.246, 1.31, 21.851], [10.451, 2.692, 18.067], [5.506, 5.15, 22.334], [0.251, 9.281, 22.052], [7.257, 6.559, 21.855], [9.14, 0.118, 20.059], [3.752, 9.281, 22.045], [9.002, 3.71, 23.865], [7.439, 1.402, 16.298], [8.998, 4.053, 18.661], [3.755, 7.812, 23.438], [0.212, 1.484, 16.4], [0.254, 7.815, 23.445], [9.004, 5.151, 22.341], [5.348, 0.106, 20.029], [5.505, 1.267, 23.797], [7.254, 7.811, 23.441], [3.753, 1.306, 21.846], [8.925, 7.835, 19.602], [7.256, 9.279, 22.047], [5.505, 6.517, 23.811], [0.264, 1.478, 19.781], [0.252, 2.563, 23.435], [3.714, 8.239, 18.305], [5.505, 10.395, 22.328], [0.256, 6.562, 21.86], [9.002, 8.962, 23.869], [2.002, 10.398, 22.334], [5.501, 3.709, 23.858], [7.248, 6.615, 19.742], [1.736, 3.537, 12.337], [5.628, 2.666, 20.023], [0.581, 8.829, 14.114], [2.002, 1.271, 23.802], [9.002, 10.399, 22.335], [7.279, 1.521, 19.753], [2.007, 5.152, 22.335], [8.753, 10.298, 11.993], [9.0, 1.268, 23.808], [3.459, 0.305, 18.096], [7.508, 2.686, 18.053], [1.42, 5.172, 13.354], [3.565, 5.156, 18.213], [5.889, 8.094, 15.245], [3.609, 1.428, 16.299], [7.132, 0.962, 14.394], [8.271, 4.296, 14.353], [9.136, 0.213, 16.506], [4.261, 3.96, 11.893], [5.532, 10.294, 13.958], [2.666, 5.741, 14.716], [9.184, 2.571, 15.637], [9.36, 6.596, 12.402], [7.88, 6.154, 15.219], [1.911, 4.071, 18.176], [1.969, 0.183, 20.257], [1.99, 2.738, 16.556], [0.236, 5.244, 18.204], [4.357, 6.772, 14.853], [5.512, 0.262, 16.459], [7.273, 0.085, 18.258], [9.498, 8.655, 12.839], [2.031, 9.34, 18.704], [3.299, 8.59, 14.864], [8.041, 8.238, 16.876]]}, "structure_after_r2SCAN": {"cell_angstrom": [10.5, 10.5, 29.0], "elements": "O Si O Si O O Si Si O Si O Si O O O O Si O O O O Si Si O O O Si O O O O O Si O O O O Si O O O O Si O O Si Si Si O O O Si O O Si O O O O O O Si Si O O O O O Si Si Si Si O O O O O Hf O Hf O Hf O O O O Hf O O O Hf O O O Hf Hf O O O O O Hf O O O Hf O O O O O Hf Hf Hf Hf Hf Hf O O Hf O O O O Hf Hf O Hf O O Hf O Hf O O O O Hf Hf Hf O O O O Sn O O Sn O Ce O O Ce O O O O Sn O O O Sn O O Sn Sn O O", "tags": "110001111000001110101000011001101010100010010100000011001001111111111100121211121111221212211211111221221222122112122122212212122222111122121211111111111111111111111111", "positions_angstrom": [[2.575, 10.079, 13.024], [7.157, 2.624, 11.093], [5.775, 4.204, 5.392], [0.482, 7.724, 6.035], [7.397, 4.171, 7.402], [2.714, 3.646, 9.791], [5.744, 0.097, 10.567], [1.942, 9.343, 14.326], [0.375, 7.998, 17.926], [7.151, 4.893, 5.955], [1.87, 5.605, 8.27], [2.647, 4.184, 8.281], [4.549, 8.046, 6.293], [10.038, 4.964, 7.266], [7.082, 2.85, 9.503], [5.709, 5.809, 10.706], [5.703, 7.062, 9.731], [0.224, 9.252, 5.49], [7.17, 7.835, 9.772], [6.677, 8.81, 7.406], [6.01, 1.508, 11.358], [1.114, 0.074, 5.943], [10.056, 5.0, 5.635], [2.691, 8.866, 8.196], [0.391, 0.531, 7.311], [10.411, 8.317, 11.018], [2.9, 3.162, 11.318], [0.072, 7.45, 7.61], [1.223, 1.496, 5.162], [10.18, 5.914, 9.776], [0.556, 0.848, 11.896], [8.544, 4.627, 5.131], [3.451, 9.228, 9.573], [0.797, 4.043, 5.155], [6.578, 3.208, 15.644], [3.434, 2.932, 5.446], [7.009, 10.375, 9.585], [5.918, 7.465, 6.924], [4.088, 4.281, 7.545], [10.306, 6.548, 5.153], [7.333, 5.048, 18.027], [8.363, 1.619, 7.496], [0.286, 5.98, 8.291], [3.054, 1.551, 11.347], [2.669, 10.062, 5.996], [5.444, 4.928, 12.015], [9.507, 0.617, 8.119], [7.537, 9.067, 8.751], [5.611, 6.534, 8.216], [2.092, 7.518, 5.983], [8.942, 9.605, 8.223], [4.738, 3.371, 6.349], [8.657, 2.263, 11.634], [9.799, 1.062, 9.652], [7.131, 2.637, 7.886], [1.788, 3.089, 7.408], [1.415, 6.252, 11.785], [5.706, 2.26, 7.119], [6.842, 6.506, 5.987], [5.332, 5.86, 13.301], [4.484, 10.49, 9.533], [9.561, 0.911, 11.246], [7.424, 7.577, 15.279], [4.366, 7.946, 10.011], [6.795, 3.925, 12.071], [1.758, 0.072, 15.466], [5.539, 9.57, 11.795], [2.254, 9.678, 10.545], [2.069, 0.313, 11.671], [10.47, 6.712, 11.167], [1.808, 2.898, 5.771], [3.081, 8.616, 6.631], [4.385, 2.424, 17.575], [1.944, 8.72, 23.661], [9.005, 5.151, 20.03], [5.444, 8.718, 23.657], [5.391, 5.42, 19.994], [9.093, 9.163, 17.972], [1.924, 7.614, 19.895], [3.695, 2.32, 23.223], [2.037, 2.421, 19.409], [3.602, 6.334, 19.471], [4.166, 1.346, 14.328], [5.13, 5.538, 16.206], [3.697, 3.79, 21.832], [7.196, 3.788, 21.841], [5.673, 4.05, 17.236], [1.953, 6.277, 23.606], [6.096, 7.812, 18.854], [0.194, 3.793, 21.844], [7.194, 2.316, 23.228], [0.483, 0.013, 17.939], [8.944, 2.456, 19.962], [8.944, 6.276, 23.612], [3.895, 1.48, 19.528], [0.196, 6.549, 19.489], [7.932, 8.507, 14.047], [10.242, 4.547, 14.28], [1.894, 5.147, 19.974], [1.948, 3.468, 23.653], [7.198, 1.063, 21.642], [5.324, 9.382, 17.976], [3.703, 6.318, 21.647], [0.187, 1.067, 21.646], [10.375, 2.457, 17.892], [5.447, 4.907, 22.129], [0.192, 9.038, 21.847], [7.197, 6.316, 21.65], [9.087, -0.118, 19.862], [3.693, 9.038, 21.84], [8.942, 3.467, 23.661], [7.374, 1.219, 16.116], [8.934, 3.822, 18.486], [3.696, 7.569, 23.234], [0.146, 1.298, 16.217], [0.194, 7.571, 23.241], [8.944, 4.908, 22.137], [5.286, -0.133, 19.81], [5.446, 1.024, 23.593], [7.194, 7.568, 23.237], [3.693, 1.063, 21.641], [8.883, 7.615, 19.409], [7.196, 9.035, 21.843], [5.446, 6.274, 23.607], [0.207, 1.243, 19.589], [0.193, 2.32, 23.231], [3.672, 8.012, 18.118], [5.445, 10.152, 22.124], [0.196, 6.319, 21.655], [8.942, 8.719, 23.665], [1.943, 10.155, 22.13], [5.442, 3.466, 23.654], [7.201, 6.402, 19.54], [1.69, 3.471, 12.33], [5.571, 2.434, 19.857], [0.492, 8.716, 14.045], [1.943, 1.028, 23.598], [8.943, 10.156, 22.131], [7.216, 1.291, 19.56], [1.947, 4.909, 22.131], [8.723, 10.223, 11.928], [8.94, 1.025, 23.604], [3.41, 0.071, 17.889], [7.431, 2.476, 17.886], [1.358, 5.095, 13.351], [3.501, 4.921, 18.026], [5.801, 7.984, 15.251], [3.534, 1.267, 16.145], [7.071, 0.813, 14.227], [8.236, 4.133, 14.243], [9.078, 0.038, 16.336], [4.219, 3.919, 11.856], [5.435, 10.163, 13.832], [2.636, 5.577, 14.712], [9.129, 2.396, 15.457], [9.344, 6.496, 12.359], [7.761, 6.003, 15.043], [1.84, 3.863, 18.024], [1.907, -0.07, 20.057], [1.921, 2.561, 16.41], [0.165, 5.018, 18.012], [4.294, 6.637, 14.837], [5.468, 0.122, 16.281], [7.222, -0.144, 18.071], [9.421, 8.563, 12.763], [1.985, 9.11, 18.495], [3.203, 8.415, 14.81], [8.026, 8.032, 16.711]]}, "run_times": ["melt and quench of 2 cells with the learned potential PET-MAD, 64 runs (168 atoms): 2,030 to 7,468 s each on 4 vCPUs (AMD EPYC, Intel Xeon).", "r²SCAN relaxation, 128 runs (168 atoms): 374 to 7,427 s each on 16 vCPUs (AMD EPYC, Intel Xeon).", "HSE06 single point, 3 runs (168 atoms): 549 to 1,929 s each on 16 vCPUs (AMD EPYC, Intel Xeon)."]}